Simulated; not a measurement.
{"formula": "Mg4Rh5Zn", "space_group": "P4/mmm", "property": "orbital make-up of the electronic states", "method": {"name": "r²SCAN, with Löwdin's projections of the states", "program": "our DFT code", "known_error": "In our tests on 61 crystals, our DFT code and VASP agreed within 0.05 eV on a centre and 1 point on a share nine times in ten, but another choice of orbitals often changes a share by 10 to 60% of itself, and typically moves a centre by 0.1 eV, or by 0.3 for an early metal's d and 0.7 for a metal's p."}, "notes": ["Our DFT code projects the states on free atoms' orbitals, made orthogonal by Löwdin's method, and our own script averages over energy, so counts and shares are approximate.", "A shell's centre is the mean energy of the middle 80% of its filled states, over all its element's atoms, and its marks are the means around their 10% and 90% points. Its count includes its share of the bonds, so a formally empty shell has one too.", "In our tests against measurement (in arXiv:1505.05245 and arXiv:2007.11150), r²SCAN put the d states of Zn and Cd 1.6 to 3.2 eV too high.", "Energies are from the Fermi level, and states are counted down to −12 eV, or −17 for Zn 3d. A shell may have gaps between its marks, so its centre is a mean and needn't be a level. Weight in a distant band can pull a mark far out, and the centre too.", "Densities of states are of both spins, and are converged to about 5%, except beside narrow peaks and in dips. Those at the Fermi level are averaged over about 0.1 eV, so beside a steep edge they take in its tail.", "The rest of the states lies in shells that aren't named, such as most elements' outer s, or in no orbital, as between the atoms. Most metals' empty p shells aren't projected on, so their neighbours' counts and shares take in part of that weight."], "structure": {"cell": {"a": 3.071, "c": 15.332}, "sites": [["Mg", "2g", 0, 0, 0.1015], ["Mg", "2g", 0, 0, 0.3046], ["Rh", "1c", 0.5, 0.5, 0], ["Rh", "2h", 0.5, 0.5, 0.2027], ["Rh", "2h", 0.5, 0.5, 0.4071], ["Zn", "1b", 0, 0, 0.5]], "relaxed_in": "r²SCAN", "starting_structure": "a calculated one from the Alexandria database"}, "values": {"filled_shells": {"Rh 4d": {"electrons_per_atom": 8.8, "centre_eV": -1.76, "lower_mark_eV": -3.4, "upper_mark_eV": -0.5}, "Zn 3d": {"electrons_per_atom": 10.0, "centre_eV": -6.62, "lower_mark_eV": -6.9, "upper_mark_eV": -5.8}}, "states_at_the_fermi_level_per_eV_per_atom": 0.47, "mean_states_per_eV_per_atom_in_ranges_from_the_fermi_level": {"−1.5 to 0 eV": 1.49, "−0.3 to 0 eV": 0.8, "0 to 0.3 eV": 0.43, "0 to 1.5 eV": 0.26}, "shares_at_the_fermi_level_percent": {"Rh 4d": 68, "the rest": 32}, "states_at_the_fermi_level_per_eV_per_atom_of_its_element": {"Rh 4d": 0.65, "Zn 3d": 0.023}}, "ground_state": {"method": "r²SCAN", "program": "our DFT code", "energy_above_hull_meV_per_atom": 3, "magnetic_order": "none"}, "notes_on_the_results": {"notes": ["Within 1.5 eV of the Fermi level the density of states, per eV and atom and averaged over about 0.1 eV, is highest (2.09) at −0.90 eV. It stays above half of that from −1.73 to −0.23 eV, which reaches beyond those 1.5 eV. Within 1.5 eV of the Fermi level it is lowest (0.13) at +1.35 eV."]}, "run_times": {"this_property": ["Our DFT code, r²SCAN single point with density of states (10 atoms, 432 k-points, 2,205-point k-mesh for the density of states): 15 s on 16 vCPUs (AMD EPYC)."]}}